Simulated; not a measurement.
{"formula": "Sr2InAlS5", "space_group": "Cmc2_1", "property": "surface energy and band edges", "of": {"face": "(0 1 0)", "termination": "half a plane of S, with S at 0.82 Å beneath it as cut"}, "method": {"name": "r²SCAN on a slab, with HSE06 for the band edges that are marked so", "program": "dft", "known_error": "In our tests on ten faces, ionisation energies were on average 0.4 eV off in HSE06 and 0.8 in r²SCAN, and up to 1.1 and 1.7 too low (MgO), and seven faces' affinities 0.3 and 0.4 eV off on average, and up to 0.9 and 1.2; the surface energy is untested."}, "notes": ["The band edges are the crystal's own, and leave out the face's states in the gap.", "The cut leaves half of one plane on each side, and a face that ends in a whole plane can have very different values.", "The cut breaks 12.7 Sr–S (2.99 to 3.32 Å) bonds per nm², for the two new faces together.", "The slab is bare and stoichiometric. A learned potential (PET-OMat) chose its cut and starting positions, from which r²SCAN relaxed it, with its middle held. A reconstruction may have been missed.", "The remaining notes are on the crystal's structure and ground state.", "The gap in r²SCAN is typically 20 to 30% too narrow, by our tests."], "values": {"surface_energy_J_per_m2": 0.54, "ionisation_energy_eV": 6.75, "electron_affinity_eV": 4.27, "ionisation_energy_hse06_eV": 7.16, "electron_affinity_hse06_eV": 4.14, "gap_at_face_eV": 1.47, "filled_surface_states_above_valence_top_eV": 1.01, "tensile_surface_stress_averaged_over_directions_N_per_m": -0.1, "outer_atoms_move_out_from_slab_middle_A": {"S": -0.06}}, "structure": {"cell": {"a": 3.877, "b": 17.774, "c": 12.196}, "sites": [["Sr", "4a", 0, 0.1128, 0], ["Sr", "4a", 0, 0.1242, 0.3657], ["In", "4a", 0, 0.2164, 0.6502], ["Al", "4a", 0, 0.4386, 0.2406], ["S", "4a", 0, 0.0476, 0.6396], ["S", "4a", 0, 0.2865, 0.0078], ["S", "4a", 0, 0.3161, 0.2968], ["S", "4a", 0, 0.3557, 0.6791], ["S", "4a", 0, 0.4984, 0.3992]], "relaxed_in": "r²SCAN", "starting_structure": "a calculated one from the Alexandria database", "slab": {"atoms": 54, "thickness_A": 26.7, "surface_cell": {"a": 3.88, "b": 12.2, "gamma": 90.0}}}, "ground_state": {"method": "r²SCAN", "program": "dft", "energy_above_hull_meV_per_atom": 23, "magnetic_order": "none"}, "notes_on_the_results": {"notes": ["Another cut of this face gives 0.55 J/m²."]}, "run_times": {"this_property": ["The learned potential PET-OMat, first guess at the structure, which DFT may not use (18 atoms): 9 s on 4 vCPUs (Intel Xeon).", "The learned potential PET-OMat, screening and relaxations of candidate slabs, 4 runs (at most 128 atoms): from 35 s (1 face) to 7.7 min (15 faces) on 16 vCPUs (AMD EPYC), summing to 13 min.", "r²SCAN relaxation in a fixed cell, 8 runs (cell with vacuum): from 18 s (36 atoms, 10 k-points, 7 steps) to 3.6 min (162 atoms, 2 k-points, 11 steps) on 16 vCPUs (AMD EPYC), summing to 9.9 min.", "r²SCAN single point, 6 runs: from 23 s (18 atoms, 36 k-points) to 60 s (36 atoms, 12 k-points, cell with vacuum) on 4 vCPUs (AMD EPYC), summing to 3.8 min.", "r²SCAN single point, 19 runs: from 13 s (18 atoms, 52 k-points) to 4.2 min (108 atoms, 28 k-points, cell with vacuum) on 16 vCPUs (AMD EPYC), summing to 26 min.", "r²SCAN single point with band energies, 4 runs (cell with vacuum): from 63 s (54 atoms, 12 k-points, bands at 21 k-points) to 5.6 min (162 atoms, 4 k-points, bands at 12 k-points) on 16 vCPUs (AMD EPYC), summing to 13 min.", "r²SCAN single point with band energies, 2 runs (18 atoms, bands at 1 k-point): 14 s (20 k-points) and 16 s (24 k-points) on 4 vCPUs (AMD EPYC).", "HSE06 single point, 4 runs: from 18 s (18 atoms, 24 k-points) to 90 s (108 atoms, 1 k-point, cell with vacuum) on 16 vCPUs (AMD EPYC), summing to 3.7 min.", "Together these used 18 vCPU-hours.", "These runs were for 7 cuts of its faces together."]}}